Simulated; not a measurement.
{"formula": "Cu2Ag4Au5", "space_group": "Pbam", "property": "electric field gradients and quadrupole couplings", "method": {"name": "r²SCAN", "program": "dft", "known_error": "These runs use's own PAW data, which differ from the ground state's."}, "notes": ["The gradients are for atoms at rest. Vzz is the tensor's principal value of largest size. A coupling is the size of eQVzz/h, for the isotope's tabulated quadrupole moment Q (Stone, IAEA, INDC(NDS)-0833, 2021). A site's number counts its element's sites in the structure's order.", "Spin–orbit coupling is left out, which can move the gradients at and beside Au. In our tests it moved some heavy elements' by next to nothing, and Bi's in Bi₂Se₃ by over half."], "caution": "Some of these results are doubtful; see the notes after them.", "structure": {"cell": {"a": 7.318, "b": 17.349, "c": 2.858}, "sites": [["Cu", "4g", 0.0487, 0.3107, 0], ["Ag", "4g", 0.068, 0.8474, 0], ["Ag", "4g", 0.2055, 0.5742, 0], ["Au", "2b", 0, 0, 0.5], ["Au", "4h", 0.1439, 0.4323, 0.5], ["Au", "4h", 0.2503, 0.2172, 0.5]], "relaxed_in": "r²SCAN", "starting_structure": "a calculated one from the Alexandria database"}, "values": {"sites": {"Cu": {"Vzz_1e21_V_per_m2": 1.31, "asymmetry": 0.61, "isotope": "63Cu", "quadrupole_coupling_size_MHz": 6.98, "highest_NQR_line_MHz": 3.7}, "Ag1": {"Vzz_1e21_V_per_m2": 2.7, "asymmetry": 0.98}, "Ag2": {"Vzz_1e21_V_per_m2": -2.95, "asymmetry": 0.39}, "Au1": {"Vzz_1e21_V_per_m2": 10.5, "asymmetry": 0.01, "Vzz_axis": "at 75° to its shortest bond (to Au)", "isotope": "197Au", "quadrupole_coupling_size_MHz": 139, "highest_NQR_line_MHz": 69.5}, "Au2": {"Vzz_1e21_V_per_m2": 8.86, "asymmetry": 0.48, "Vzz_axis": "at 66° to its shortest bond (to Cu)", "isotope": "197Au", "quadrupole_coupling_size_MHz": 117, "highest_NQR_line_MHz": 60.8}, "Au3": {"Vzz_1e21_V_per_m2": -12.9, "asymmetry": 0.55, "Vzz_axis": "along c (towards a neighbouring Au)", "isotope": "197Au", "quadrupole_coupling_size_MHz": 171, "highest_NQR_line_MHz": 89.5}}}, "ground_state": {"method": "r²SCAN", "program": "dft", "energy_above_hull_meV_per_atom": 22, "magnetic_order": "none"}, "notes_on_the_results": {"notes": ["At Au1, a coarser mesh of k-points changes the gradient by 6%.", "By Löwdin's projections in the DFT code, Au1's d orbitals hold 9.79 electrons, and dxy + dx²−y² − (dxz + dyz)/2 − dz² is −0.02, with z along the axis of Vzz; Au2's d orbitals hold 9.79 electrons, and dxy + dx²−y² − (dxz + dyz)/2 − dz² is −0.02, with z along the axis of Vzz; Au3's d orbitals hold 9.78 electrons, and dxy + dx²−y² − (dxz + dyz)/2 − dz² is +0.03, with z along the axis of Vzz. These counts move charge from anions to cations, so they compare only between sites with like neighbours, and to about 0.03 electron. A positive imbalance makes Vzz more positive, but uneven p orbitals, which aren't counted, often outweigh it.", "The gradient at Au1, Au2 and Au3 is less sure than the known error says. Those of linear gold(I) were 11 to 38% too small, and those of square-planar gold(III) up to 1.9 mm/s off, most of all where the measured one is near zero.", "At Cu, Ag1 and Ag2, a coarser mesh of k-points may change the gradient by up to a quarter, or by 0.04 × 10²¹ V/m² where it is small.", "Where the asymmetry is near 1, Vzz's sign and axis say little."]}, "run_times": {"this_property": ["r²SCAN single point with electric field gradients (22 atoms, 546 k-points): 1.8 min on 16 vCPUs (Intel Xeon).", "r²SCAN single point with electric field gradients on a coarser k-mesh as a check (22 atoms, 240 k-points): 5.4 min on 4 vCPUs (Intel Xeon).", "r²SCAN single point (22 atoms, 240 k-points): 50 s on 16 vCPUs (Intel Xeon).", "Together these used 64 vCPU-minutes."]}}